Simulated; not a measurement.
{"formula": "Ba12In3O4", "space_group": "Im-3", "property": "electron–phonon coupling and superconductivity", "method": {"name": "An attempt at harmonic phonons and their coupling to the electrons by linear response in r²SCAN, without spin–orbit coupling", "program": "dft", "known_error": "In our tests, several metals that have been made had an imaginary phonon in PBEsol, and of the 48 that didn't, three had one in r²SCAN."}, "notes": ["The second relaxation and the linear response have no dispersion forces."], "values": {"electron_phonon_coupling_lambda": null, "superconducting_temperature_K": null}, "structure": {"cell": {"a": 10.962}, "sites": [["Ba", "24g", 0, 0.2431, 0.2658], ["In", "6b", 0, 0.5, 0.5], ["O", "8c", 0.25, 0.25, 0.25]], "relaxed_in": "r²SCAN+rVV10", "starting_structure": "a calculated one from the Alexandria database"}, "ground_state": {"method": "r²SCAN+rVV10", "program": "dft", "energy_above_hull_meV_per_atom": 20, "magnetic_order": "none"}, "notes_on_the_results": {"notes": ["No value is given. In r²SCAN it has an imaginary harmonic phonon, of 2.9i meV at q = (1, 0, 0) in the reciprocal axes of the cell that is given. The crystal may distort, or be held by its atoms' own motion, or the functional may be wrong. A mode this small can also come from too few k-points. Over the three modes of that frequency, Ba has 97% of the atoms' mean square displacement. Of the mean square motion between Ba and its nearest neighbours (O), nearly all is across the bonds. For the linear response, the crystal was first relaxed again in r²SCAN, where its volume is 2.0% larger."]}, "run_times": {"this_property": ["r²SCAN single point (19 atoms, 3×3×3 k-mesh): 7 s on 4 vCPUs (AMD EPYC 9R45).", "r²SCAN relaxation, 2 runs (19 atoms): 25 s (4×4×4 k-mesh, 4 steps) and 25 s (6×6×6 k-mesh, 2 steps) on 4 vCPUs.", "r²SCAN DFPT electron–phonon coupling with its ground state, Boltzmann resistivity and Eliashberg equations, stopped early after an imaginary phonon (19 atoms, 54 k-points, 2-point q-mesh): 3.9 min on 60 vCPUs (Intel Xeon).", "Together these used 4.0 vCPU-hours."]}}